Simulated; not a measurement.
{"step": "Co(CH2CHCH2)(CO)* → Co(CO)* + CH2CHCH2*", "face": "Co(0001)", "about": "Part of a network of reactions for the thermal atomic layer deposition of Co on itself. The slab was cut from the crystal at rev-vdW-DF2's lattice (a = 2.478, c = 4.003 Å), and is 6.0 Å thick, with its lowest 50% of atoms held. It's a magnet in rev-vdW-DF2, with up to 1.7 μB on an atom, and the learned potentials that proposed its structures take no spin. In rev-vdW-DF2's tests of this slab with Cl, CO and an adatom, a finer k-mesh than the energies' moved an energy of adsorption by up to 0.02 eV (1.2%), a wider cell (where the site was the same) by 0.01 eV (0.7%), and more held layers by 0.02 eV (0.9%), where the percentages are of those energies' mean size. r²SCAN+rVV10 makes the clean slab a stronger magnet than rev-vdW-DF2 does (1.80 μB an atom against 1.67), and can stand apart on it: counted from CH₄ and H₂, it puts a C atom 0.67 eV higher, against at most 0.13 on the pure metals without spin.", "method": "Plane-wave PAW DFT in our DFT code. rev-vdW-DF2 made the structures and vibrations, from starts that learned potentials proposed, and r²SCAN+rVV10, optB88-vdW and RPBE are single points on those structures. optB88-vdW is close kin to rev-vdW-DF2, so their agreement shows little, and RPBE has no dispersion, so it binds large fragments too weakly. A star marks what is adsorbed. Each fragment is alone in its cell on a clean face, where a film that grows is crowded and rough. Energies are electronic, with no zero-point energy unless they say so. The slab is Co64, with its lowest 32 atoms held, in a cell of 0.85 nm² by 22.5 Å, with a dipole correction. Its k-mesh is 2×2 shifted for structures and 3×3 shifted for energies, which are extrapolated from a Gaussian smearing of 0.2 eV. Each energy had a search for lower electronic states. rev-vdW-DF2's also tested for a magnet, and the other methods have spin only where it found one. Wavenumbers are with the slab held still, so by the reduced mass the stretch of a bond to one of its atoms is too low, by up to about half where that atom is much the lighter. Reactants and products are each at their lowest found, and apart, from runs that aren't among those timed here. Atoms count as bonded within 1.22 times the sum of their covalent radii plus 0.1 Å, and hollows of different stacking aren't told apart.", "search": "The learned potential PET-MAD began 32 scans, and refined the lowest, which it also tried at 24 other places. Another learned potential climbed from 32 copies of the lowest tops. DFT tried 3 of the lowest paths, and a lower one may exist. Moves between sites and conformers are taken to be faster than the step. One calculator jumped between all these structures, which is the likely cause of any warning on its trajectory's energy.", "known_errors": ["Against 15 barriers of small molecules on Ru, Rh, Ir and NiAl, derived from measurements (three are those of functionals that match molecular beams, one of them RPBE), the mean absolute error was 0.41 eV (46% of the mean size) in rev-vdW-DF2, 0.50 (55%) in r²SCAN+rVV10, 0.35 (39%) in optB88-vdW and 0.16 (18%) in RPBE. On average rev-vdW-DF2 put the 7 from the gas 0.56 eV (77%) too low, the 5 splittings on the surface 0.29 eV (31%) too low and the 3 recombinations 0.28 eV (22%) too high. In rev-vdW-DF2, 29 differences between them of over 0.2 eV (0.87 on average) were 58% off, and 86% had the right sign. So rev-vdW-DF2 missed our pass mark (0.2 eV and 25%, with differences under 50% off and 85% right in sign). RPBE met it. Trends between faces are barely tested. No measured case had a halogen, a precursor or a large ligand, or was on Mo or a silicide.", "In all 26 whole reactions that were checked against tabulated enthalpies (of metal halides, carbonyls and RuO₄), all four methods put the way from the gaseous precursor to the film too far uphill, by a mean 1.6 to 1.9 eV a molecule (47% to 57% of the mean size). Their spread doesn't show this error, and how it's shared among the steps is unknown.", "A random 162 steps were searched again on PET-MAD alone, about three times as hard and from another seed. In rev-vdW-DF2 its top was over 0.1 eV lower (about 14% of a typical barrier) in 24, and that much higher in 11. Only 10 of the lower ones were converged saddles that lead to the products, and those were at most 0.5 eV lower.", "As a test of the program alone, VASP made r²SCAN+rVV10 single points on the same structures for 1099 steps of smaller fragments without spin. Its barriers differed from our DFT code's by a mean 0.004 eV (0.6% of their mean size), and by at most 0.03."], "outcome": "The top is a saddle that was converged on DFT's forces, with a negative curvature along its mode. DFT relaxations from its two sides gave the structures before and after it. Those could stop at 0.05 eV/Å, so either may be a shelf and no true minimum. It's the highest point of a path of several stages, not all of which DFT followed.", "top_above_the_reactants_eV": {"rev-vdW-DF2": 0.52, "r²SCAN+rVV10": 0.85, "optB88-vdW": 0.56, "RPBE": 0.78, "range": "0.33 eV, 49% of their mean size (0.33 eV without RPBE)"}, "reaction_energy_eV": {"rev-vdW-DF2": -0.02, "r²SCAN+rVV10": -0.1, "optB88-vdW": 0.06, "RPBE": 0.19, "range": "0.29 eV, of values near zero (0.16 eV without RPBE)", "signs": "differ"}, "rates": {"about": "By transition-state theory, at kT/h over the highest in free energy of the top and the two sides, with no tunnelling, diffusion or count of equivalent paths. Where two fragments meet, a constant is per site, and is to be multiplied by both coverages. The adsorbate's atoms vibrate harmonically on a rigid slab, with imaginary modes and those under 50 cm⁻¹ raised to that, which understates the entropy of what is loosely bound.", "°C": [200, 300, 400], "forward": {"rev-vdW-DF2_zero_point_change_to_the_top_eV": -0.05, "rev-vdW-DF2_prefactor_over_the_top_at_300_°C_per_s": "1.7e+12", "log10_rate_constant_per_s": {"rev-vdW-DF2": [7.2, 8.1, 8.8], "r²SCAN+rVV10": [3.7, 5.2, 6.3], "optB88-vdW": [6.8, 7.7, 8.4], "RPBE": [4.5, 5.8, 6.8], "range": [3.5, 2.9, 2.5], "range_without_RPBE": [3.5, 2.9, 2.5]}}, "backward": {"rev-vdW-DF2_zero_point_change_to_the_top_eV": -0.03, "rev-vdW-DF2_prefactor_over_the_top_at_300_°C_per_s": "8.1e+12", "log10_rate_constant_per_s": {"rev-vdW-DF2": [7.4, 8.4, 9.1], "r²SCAN+rVV10": [3.1, 4.8, 6.0], "optB88-vdW": [7.8, 8.8, 9.4], "RPBE": [6.9, 8.0, 8.8], "range": [4.7, 4.0, 3.4], "range_without_RPBE": [4.7, 4.0, 3.4]}}}, "in_rev-vdW-DF2": {"apart": {"Co(CH2CHCH2)(CO)*": "Co to 4 Co; C to 1 Co; C to 3 Co (×2)", "Co(CO)*": "Co to 3 Co; C to 3 Co", "CH2CHCH2*": "C to 3 Co (×2); C to 1 Co"}, "along_the_path": {"before": {"eV_against_the_top_on_the_structures_mesh": -0.41, "parting_Co1–C2_Å": 1.97, "bonded": "Co to 3 Co; C to 1 Co (×2); C to 2 Co; C to 3 Co"}, "top": {"eV_against_the_top_on_the_structures_mesh": 0.0, "parting_Co1–C2_Å": 2.97, "bonded": "Co to 4 Co; C to 1 Co (×2); C to 3 Co (×2)"}, "after": {"eV_against_the_top_on_the_structures_mesh": -0.3, "parting_Co1–C2_Å": 3.7, "bonded": "Co to 4 Co; C to 3 Co (×3); C to 1 Co"}}, "at_the_top": {"bonds_to_the_slab_Å": {"Co1–Co(s)": [2.22, 2.23, 2.51, 2.78], "C2–Co(s)": [2.07], "C5–Co(s)": [2.0], "C7–Co(s)": [2.13, 2.22, 2.31], "C10–Co(s)": [1.92, 1.95, 2.09]}, "own_bonds_Å": {"C2–C5": 1.47, "C5–C7": 1.45, "Co1–C10": 2.06, "Co1–O11": 2.08, "C10–O11": 1.25}, "bader_charge_e": -0.89, "bader_charges_e": {"Co1": 0.37, "C2": -0.22, "C5": -0.11, "C7": -0.29, "C10": 0.33, "O11": -1.08}, "work_function_eV": {"clean": 5.21, "with_it": 4.55}, "d_band_centre_of_the_bonded_atoms_when_clean_eV": -1.39, "moment_of_the_cell_μB": {"clean": 106.89, "with_it": 105.75}, "largest_move_of_a_slab_atom_Å": 0.17, "wavenumbers_cm-1": "155i 64 115 134 148 180 219 232 291 305 310 336 340 369 431 524 724 781 911 936 967 1018 1107 1132 1300 1336 1353 1428 2609 2620 2909 2918 3019", "structure_Å": "Co1 0.00 0.00 1.71; C2 2.53 -1.54 1.98; H3 1.79 -0.97 2.61; H4 2.46 -2.59 2.31; C5 3.89 -1.00 2.04; H6 4.67 -1.57 2.56; C7 4.14 0.39 1.73; H8 3.25 1.06 1.93; H9 5.05 0.84 2.18; C10 -2.02 -0.26 1.40; O11 -1.84 -0.32 2.63; Co(s) -1.93 1.20 0.11; Co(s) -0.78 -1.05 -0.08; Co(s) 0.56 1.28 -0.04; Co(s) 1.70 -0.99 0.16; Co(s) 4.23 -0.92 0.06; Co(s) 2.98 1.24 0.03; Co(s) 5.46 1.21 0.03; Co(s) -3.20 -0.96 0.06"}}, "notes_on_the_results": {"doubts": ["Co(CO)* has a ligand that touches its Co only by another atom than the usual C, which is 2.40 Å away."]}, "run_times": ["a search for a fragment's poses with the learned potential PET-MAD (75 atoms): 1,040 s on 16 vCPUs (Intel Xeon).", "a search for a step's saddles with the learned potential PET-MAD (75 atoms): 2,361 s on 16 vCPUs (AMD EPYC).", "rev-vdW-DF2 search for a saddle and its ends in our DFT code, with the learned potential PET-MAD choosing the steps, 2 runs (75 atoms): 1,793 to 3,865 s each on 16 vCPUs (AMD EPYC, Intel Xeon).", "rev-vdW-DF2 relaxation of a slab in our DFT code (64 atoms): 82 s on 16 vCPUs (Intel Xeon).", "rev-vdW-DF2 single point on a slab in our DFT code, with a search for lower electronic states, 3 runs (64 to 75 atoms): 138 to 294 s each on 16 vCPUs (AMD EPYC, Intel Xeon).", "r²SCAN+rVV10 single point on a slab in our DFT code, with a search for lower electronic states, 2 runs (64 to 75 atoms): 241 to 483 s each on 16 vCPUs (AMD EPYC).", "optB88-vdW single point on a slab in our DFT code, with a search for lower electronic states, 2 runs (64 to 75 atoms): 277 to 515 s each on 16 vCPUs (Intel Xeon).", "RPBE single point on a slab in our DFT code, with a search for lower electronic states, 2 runs (64 to 75 atoms): 124 to 173 s each on 16 vCPUs (AMD EPYC).", "searches for saddles and their ends with a learned potential, and not DFT (75 atoms): 29 s on one shared H100.", "rev-vdW-DF2 force constants of an adsorbate by finite differences in our DFT code, 2 runs (75 atoms): 731 to 1,688 s each on 16 vCPUs (AMD EPYC, Intel Xeon)."]}